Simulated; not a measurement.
{"formula": "NaAuI2", "space_group": "R-3m", "property": "Mössbauer parameters", "of": {"nucleus": "197Au"}, "method": {"name": "r²SCAN+rVV10", "program": "dft", "known_error": "Those of linear gold(I) were 11 to 38% too small, and those of square-planar gold(III) up to 1.9 mm/s off, most of all where the measured one is near zero."}, "notes": ["Spin–orbit coupling is left out, which can move the gradients at and beside Au and I. In our tests it moved some heavy elements' by next to nothing, and Bi's in Bi₂Se₃ by over half.", "The remaining notes are on the crystal's structure and ground state.", "In our tests on compounds of Rh, Ir, Pd, Pt or Au with oxygen or a halogen, the gap in r²SCAN+rVV10 was typically 30 to 50% narrower than HSE06's, which may itself be too wide.", "With spin–orbit coupling a gap in r²SCAN+rVV10 is usually too narrow, so it needn't be nearer the real one than the gap without."], "structure": {"cell": {"a": 4.64, "c": 25.217}, "sites": [["Na", "3a", 0, 0, 0], ["Au", "3b", 0, 0, 0.5], ["I", "6c", 0, 0, 0.3988]], "relaxed_in": "r²SCAN+rVV10", "starting_structure": "a calculated one from the Alexandria database"}, "values": {"sites": {"Au": {"isomer_shift_mm_per_s": null, "quadrupole_splitting_mm_per_s": -3.96, "Vzz_1e21_V_per_m2": -37.4, "asymmetry": 0, "Vzz_axis": "along c (towards a neighbouring I)"}}}, "ground_state": {"method": "r²SCAN+rVV10", "program": "dft", "energy_above_hull_meV_per_atom": 126, "magnetic_order": "none"}, "notes_on_the_results": {"notes": ["The parameters are for atoms at rest. Velocities are for the γ ray of 77.3 keV. The splitting has the sign of eQVzz, for the ground level's tabulated quadrupole moment Q of +547 mb (Stone, IAEA, INDC(NDS)-0833, 2021).", "At Au the isomer shift comes out as +0.45 mm/s.", "By Löwdin's projections in the DFT code, Au's d orbitals hold 9.81 electrons, and dxy + dx²−y² − (dxz + dyz)/2 − dz² is +0.17, with z along the axis of Vzz. These counts move charge from anions to cations, so they compare only between sites with like neighbours, and to about 0.03 electron. A positive imbalance makes Vzz more positive, but uneven p orbitals, which aren't counted, often outweigh it.", "The isomer shift is against a source in Pt, from the density at the nucleus by a straight line that is fitted to the measured shifts of 12 sites. It misses those by nearly a fifth of their range, so the shift isn't given as a value."]}, "run_times": {"this_property": ["r²SCAN+rVV10 single point with electric field gradients (4 atoms, 256 k-points): 12 s on 4 vCPUs (Intel Xeon).", "r²SCAN+rVV10 single point (4 atoms, 256 k-points): 11 s on 4 vCPUs (Intel Xeon).", "Together these used 92 vCPU-seconds."]}}